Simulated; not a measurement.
{"step": "P2* → 2 P*", "face": "CoAl(110)", "about": "Part of a survey of atoms and small clusters of C, B, Si and P, some with N or O, which a precursor or co-reactant might leave in the thermal atomic layer deposition of CoAl on itself. The slab was cut from the crystal at rev-vdW-DF2's lattice (a = 2.839 Å), and is 6.2 Å thick, with its lowest 50% of atoms held and Al and Co outermost. It's the face that NiAl and RhAl have lowest in rev-vdW-DF2, and its surface energy is 5% above that of CoAl's own lowest, (210), at the middle of the film's range of chemical potentials. In rev-vdW-DF2's tests of this slab with Cl, CO and an adatom, a finer k-mesh than the energies' moved an energy of adsorption by up to 0.02 eV (0.8%), a wider cell (where the site was the same) by 0.006 eV (0.3%), and more held layers by 0.04 eV (1.9%), where the percentages are of those energies' mean size. The clean slab has no moment in rev-vdW-DF2, but r²SCAN+rVV10 has a magnetic state that is 41 meV an atom lower, which isn't used.", "method": "Plane-wave PAW DFT in our DFT code. rev-vdW-DF2 made the structures and vibrations, from starts that learned potentials proposed, and r²SCAN+rVV10, optB88-vdW and RPBE are single points on those structures. optB88-vdW is close kin to rev-vdW-DF2, so their agreement shows little, and RPBE has no dispersion, so it binds large fragments too weakly. A star marks what is adsorbed. Each fragment is alone in its cell on a clean face, where a film that grows is crowded and rough. Energies are electronic, with no zero-point energy unless they say so. The slab is Al32Co32, with its lowest 32 atoms held, in a cell of 0.91 nm² by 20 Å, with a dipole correction. Its k-mesh is 2×2 shifted for structures and 3×3 shifted for energies, which are extrapolated from a Gaussian smearing of 0.2 eV. Each energy had a search for lower electronic states. rev-vdW-DF2's also tested for a magnet, and the other methods have spin only where it found one. Wavenumbers are with the slab held still, so by the reduced mass the stretch of a bond to one of its atoms is too low, by up to about half where that atom is much the lighter. Reactants and products are each at their lowest found, and apart, from runs that aren't among those timed here. Atoms count as bonded within 1.22 times the sum of their covalent radii plus 0.1 Å, and hollows of different stacking aren't told apart.", "search": "The learned potential PET-MAD began 18 scans and 40 guesses with the bonds half made, and refined the lowest, which it also tried at 24 other places. Another learned potential climbed from 32 copies of the lowest tops. DFT tried 3 of the lowest paths, and a lower one may exist. Moves between sites and conformers are taken to be faster than the step. One calculator jumped between all these structures, which is the likely cause of any warning on its trajectory's energy.", "known_errors": ["Against 15 barriers of small molecules on Ru, Rh, Ir and NiAl, derived from measurements (three are those of functionals that match molecular beams, one of them RPBE), the mean absolute error was 0.41 eV (46% of the mean size) in rev-vdW-DF2, 0.50 (55%) in r²SCAN+rVV10, 0.35 (39%) in optB88-vdW and 0.16 (18%) in RPBE. On average rev-vdW-DF2 put the 7 from the gas 0.56 eV (77%) too low, the 5 splittings on the surface 0.29 eV (31%) too low and the 3 recombinations 0.28 eV (22%) too high. In rev-vdW-DF2, 29 differences between them of over 0.2 eV (0.87 on average) were 58% off, and 86% had the right sign. So rev-vdW-DF2 missed our pass mark (0.2 eV and 25%, with differences under 50% off and 85% right in sign). RPBE met it. Trends between faces are barely tested. No measured case had a halogen, a precursor or a large ligand, or was on Mo or a silicide.", "No measured case had B, Si, P, a bare cluster or a C–C scission, and the error in an energy of formation grows with each atom.", "A random 162 steps were searched again on PET-MAD alone, about three times as hard and from another seed. In rev-vdW-DF2 its top was over 0.1 eV lower (about 14% of a typical barrier) in 24, and that much higher in 11. Only 10 of the lower ones were converged saddles that lead to the products, and those were at most 0.5 eV lower.", "As a test of the program alone, VASP made r²SCAN+rVV10 single points on the same structures for 1099 steps of smaller fragments without spin. Its barriers differed from our DFT code's by a mean 0.004 eV (0.6% of their mean size), and by at most 0.03."], "outcome": "The top is a saddle that was converged on DFT's forces, with a negative curvature along its mode. DFT relaxations from its two sides gave the structures before and after it. Those could stop at 0.05 eV/Å, so either may be a shelf and no true minimum.", "top_above_the_reactants_eV": {"rev-vdW-DF2": 0.17, "r²SCAN+rVV10": 0.27, "optB88-vdW": 0.15, "RPBE": 0.25, "range": "0.12 eV, 57% of their mean size (0.12 eV without RPBE)"}, "reaction_energy_eV": {"rev-vdW-DF2": -0.78, "r²SCAN+rVV10": -0.8, "optB88-vdW": -0.76, "RPBE": -0.72, "range": "0.08 eV, 10% of their mean size (0.04 eV without RPBE)", "signs": "agree"}, "rates": {"about": "By transition-state theory, at kT/h over the highest in free energy of the top and the two sides, with no tunnelling, diffusion or count of equivalent paths. Where two fragments meet, a constant is per site, and is to be multiplied by both coverages. The adsorbate's atoms vibrate harmonically on a rigid slab, with imaginary modes and those under 50 cm⁻¹ raised to that, which understates the entropy of what is loosely bound.", "°C": [200, 300, 400], "forward": {"rev-vdW-DF2_zero_point_change_to_the_top_eV": -0.01, "rev-vdW-DF2_prefactor_over_the_top_at_300_°C_per_s": "4.0e+12", "log10_rate_constant_per_s": {"rev-vdW-DF2": [10.9, 11.2, 11.4], "r²SCAN+rVV10": [9.8, 10.3, 10.7], "optB88-vdW": [11.1, 11.4, 11.6], "RPBE": [10.0, 10.5, 10.8], "range": [1.3, 1.1, 0.9], "range_without_RPBE": [1.3, 1.1, 0.9]}}, "backward": {"rev-vdW-DF2_zero_point_change_to_the_top_eV": -0.01, "rev-vdW-DF2_prefactor_over_the_top_at_300_°C_per_s": "5.3e+12", "log10_rate_constant_per_s": {"rev-vdW-DF2": [2.8, 4.6, 5.8], "r²SCAN+rVV10": [1.5, 3.4, 4.8], "optB88-vdW": [3.2, 4.9, 6.0], "RPBE": [2.5, 4.3, 5.6], "range": [1.7, 1.5, 1.2], "range_without_RPBE": [1.7, 1.5, 1.2]}}}, "in_rev-vdW-DF2": {"apart": {"P2*": "P to 2 Al and 2 Co (×2)", "P*": "P to 2 Al and 2 Co"}, "along_the_path": {"before": {"eV_against_the_top_on_the_structures_mesh": -0.16, "parting_P1–P2_Å": 2.33, "bonded": "P to 2 Al and 2 Co (×2)"}, "top": {"eV_against_the_top_on_the_structures_mesh": 0.0, "parting_P1–P2_Å": 3.39, "bonded": "P to 2 Al and 1 Co; P to 2 Al and 2 Co"}, "after": {"eV_against_the_top_on_the_structures_mesh": -0.9, "parting_P1–P2_Å": 4.91, "bonded": "P to 2 Al and 2 Co (×2)"}}, "at_the_top": {"bonds_to_the_slab_Å": {"P1–Co(s)": [2.09], "P1–Al(s)": [2.44, 2.54], "P2–Co(s)": [2.15, 2.17], "P2–Al(s)": [2.58, 2.64]}, "bader_charge_e": -1.33, "bader_charges_e": {"P1": -0.74, "P2": -0.59}, "work_function_eV": {"clean": 5.0, "with_it": 5.12}, "d_band_centre_of_the_bonded_atoms_when_clean_eV": -0.72, "largest_move_of_a_slab_atom_Å": 0.11, "wavenumbers_cm-1": "74 131 150 228 341 360", "structure_Å": "P1 0.00 0.00 1.66; P2 -1.53 3.02 1.55; Al(s) 0.13 1.87 -0.06; Al(s) -1.68 -0.47 -0.04; Co(s) 0.91 -0.47 -0.16; Al(s) -3.28 4.23 -0.01; Co(s) -0.78 4.16 -0.11; Co(s) -2.39 1.90 -0.09"}}, "doubts": ["Some of these results are doubtful; see the notes after them."], "notes_on_the_results": {"doubts": ["On a rigid slab the saddle has no imaginary mode, so its lowest one is left out of the rates."]}, "run_times": ["a search for a fragment's poses with the learned potential PET-MAD (66 atoms): 133 s on 16 vCPUs (AMD EPYC).", "a search for a step's saddles with the learned potential PET-MAD (66 atoms): 451 s on 16 vCPUs (AMD EPYC).", "rev-vdW-DF2 search for a saddle and its ends in our DFT code, with the learned potential PET-MAD choosing the steps, 2 runs (66 atoms): 371 to 984 s each on 16 vCPUs (Intel Xeon).", "rev-vdW-DF2 relaxation of a slab in our DFT code (64 atoms): 17 s on 16 vCPUs (AMD EPYC).", "rev-vdW-DF2 single point on a slab in our DFT code, with a search for lower electronic states, 3 runs (64 to 66 atoms): 13 to 918 s each on 16 vCPUs (AMD EPYC, Intel Xeon).", "r²SCAN+rVV10 single point on a slab in our DFT code, with a search for lower electronic states, 2 runs (64 to 66 atoms): 70 to 79 s each on 16 vCPUs (AMD EPYC).", "optB88-vdW single point on a slab in our DFT code, with a search for lower electronic states, 2 runs (64 to 66 atoms): 28 to 73 s each on 16 vCPUs (AMD EPYC, Intel Xeon).", "RPBE single point on a slab in our DFT code, with a search for lower electronic states, 2 runs (64 to 66 atoms): 27 to 46 s each on 16 vCPUs (AMD EPYC).", "searches for saddles and their ends with a learned potential, and not DFT (66 atoms): 11 s on one shared H100.", "rev-vdW-DF2 force constants of an adsorbate by finite differences in our DFT code (66 atoms): 102 s on 16 vCPUs (AMD EPYC)."]}